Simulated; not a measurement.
{"formula": "Bi4Cu4S9", "space_group": "Pnma", "property": "Bader charges", "method": {"name": "r²SCAN, with Bader's analysis of the density", "program": "our DFT code", "known_error": "In our tests on over 100 crystals, our DFT code's and VASP's mean charges of an element differed by 0.01 e in the median, and by about 0.3 e at most, in perchlorates, where our DFT code's match a calculation with all the electrons."}, "notes": ["Sites are numbered by element in the order of the structure's list, and are given only where an element's atoms differ by 0.05 e or more.", "A Bader charge is not an oxidation state: in a salt it's usually smaller, and in an alloy it also counts how the atoms share the space.", "Our own script averages the atoms' charges, and gives any maximum of the density on a bond between two like atoms of a non-metal or metalloid to those atoms.", "The values leave out spin–orbit coupling.", "The remaining notes are on the crystal's structure and ground state.", "The ground state's band edges weren't searched for again with spin–orbit coupling, so its gap with that may be too wide. The ground state's two gaps alone don't show whether spin–orbit coupling has inverted the bands.", "r²SCAN puts Cu's and Ag's filled d levels too high, so such a compound's gap is typically 0.6 to 1.1 eV too narrow, and can close.", "With spin–orbit coupling a gap in r²SCAN is usually too narrow, unless the bands are inverted, so it needn't be nearer the real one than the gap without."], "caution": "The crystal's structure or ground state is in some doubt; see the notes after the results.", "structure": {"cell": {"a": 31.896, "b": 3.924, "c": 11.616}, "sites": [["Bi", "4c", 0.0275, 0.25, 0.1302], ["Bi", "4c", 0.2205, 0.25, 0.8524], ["Bi", "4c", 0.3918, 0.25, 0.2644], ["Bi", "4c", 0.4097, 0.25, 0.896], ["Cu", "4c", 0.0153, 0.25, 0.5816], ["Cu", "4c", 0.1362, 0.25, 0.1122], ["Cu", "4c", 0.1947, 0.25, 0.5657], ["Cu", "4c", 0.3053, 0.25, 0.6575], ["S", "4c", 0.0203, 0.25, 0.3691], ["S", "4c", 0.0303, 0.25, 0.8842], ["S", "4c", 0.0857, 0.25, 0.6089], ["S", "4c", 0.1435, 0.25, 0.9195], ["S", "4c", 0.154, 0.25, 0.4027], ["S", "4c", 0.1899, 0.25, 0.2473], ["S", "4c", 0.2628, 0.25, 0.5068], ["S", "4c", 0.3165, 0.25, 0.1733], ["S", "4c", 0.4023, 0.25, 0.6683]], "relaxed_in": "r²SCAN", "starting_structure": "a measured one from the Crystallography Open Database"}, "values": {"mean_charges_e": {"Bi": 1.31, "Cu": 0.53, "S": -0.82}, "charges_of_unlike_sites_e": {"Bi1": 1.33, "Bi2": 1.27, "Bi3": 1.33, "Bi4": 1.31, "Cu1": 0.53, "Cu2": 0.52, "Cu3": 0.56, "Cu4": 0.5, "S1": -0.97, "S2": -0.92, "S3": -0.93, "S4": -0.86, "S5": -0.48, "S6": -0.52, "S7": -0.84, "S8": -0.91, "S9": -0.92}, "mean_basin_volumes_Å3": {"Bi": 22.8, "Cu": 13.3, "S": 24.3}}, "ground_state": {"method": "r²SCAN", "program": "our DFT code", "energy_above_hull_meV_per_atom": 17, "magnetic_order": "none"}, "notes_on_the_results": {"notes": ["The remaining notes are on the crystal's structure and ground state.", "Learned potentials relaxed some other structures of this formula and put them higher, and DFT didn't calculate them, so one may still be lower."]}, "run_times": {"this_property": ["Our DFT code, r²SCAN single point with Bader charges (68 atoms, 30 k-points): 1.9 min on 16 vCPUs (AMD EPYC)."]}}